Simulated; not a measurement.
{"formula": "BaCa2Ag", "space_group": "Cmcm", "property": "Bader charges", "method": {"name": "r²SCAN, with Bader's analysis of the density", "program": "our DFT code", "known_error": "In our tests on over 100 crystals, our DFT code's and VASP's mean charges of an element differed by 0.01 e in the median, and by about 0.3 e at most, in perchlorates, where our DFT code's match a calculation with all the electrons."}, "notes": ["A Bader charge is not an oxidation state: in a salt it's usually smaller, and in an alloy it also counts how the atoms share the space.", "Our own script averages the atoms' charges, and gives any maximum of the density on a bond between two like atoms of a non-metal or metalloid to those atoms.", "Electrons between the atoms, as in an electride, count as an atom's unless the density has a maximum there."], "caution": "The crystal's structure or ground state is in some doubt; see the notes after the results.", "structure": {"cell": {"a": 4.652, "b": 13.132, "c": 10.234}, "sites": [["Ba", "4c", 0, 0.0617, 0.25], ["Ca", "8f", 0, 0.3482, 0.0627], ["Ag", "4c", 0, 0.7635, 0.25]], "relaxed_in": "r²SCAN", "starting_structure": "a calculated one from the Alexandria database"}, "values": {"mean_charges_e": {"Ba": 0.84, "Ca": 0.76, "Ag": -2.36}, "mean_basin_volumes_Å3": {"Ba": 39.4, "Ca": 29.7, "Ag": 57.5}}, "ground_state": {"method": "r²SCAN", "program": "our DFT code", "energy_above_hull_meV_per_atom": 34, "magnetic_order": "ferromagnetic", "kind_of_order_is_decided_in_this_method": false}, "notes_on_the_results": {"notes": ["The remaining notes are on the crystal's structure and ground state.", "The magnetic order is undecided, since no order with opposed spins was tried. DFT often gives a metal weak moments that the real one lacks, so this one's may not be real."]}, "run_times": {"this_property": ["Our DFT code, r²SCAN single point with Bader charges, 2 runs (8 atoms, 288 k-points, spin-polarised): 76 s to 4.0 min each on 16 vCPUs (AMD EPYC)."]}}